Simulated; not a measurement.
{"formula": "PdTiO4", "space_group": "I4_1md", "property": "point defect", "of": {"defect": "Nb on Ti's site"}, "method": {"name": "r²SCAN supercell at one k-point, searched from several starting structures in PBEsol, relaxed in VASP, given its energies by single points in our DFT code, corrected for its size, and set against HSE06's band edges", "program": "VASP 6.6.1 for the supercells' structures, with our DFT code for their energies, our DFT code for the band edges and the permittivity, and pydefect 0.10.1 for the correction", "known_error": "Twenty donors' levels were 0.15 eV from measured ones on average, but the seven deeper than 0.1 eV were 0.4 off and the worst 1.4; formation energies were 0.5 eV off for Schottky and Frenkel pairs, nearly all in halides, and a like calculation of neutral oxygen vacancies was 0.8 eV off. All those tests but the oxygen vacancies' had VASP's energies for the supercells, and not our DFT code's. The cells weren't relaxed again in our DFT code, which would usually change the energies only slightly."}, "notes": ["Charges from +1 to −1 were calculated, in a supercell of 96 atoms whose images lie 11.0 Å apart. There, at one mean-value k-point, away from Γ, VASP relaxed ten defect structures with PBEsol, and then, with r²SCAN, the best at each charge that the defect held. A relaxation stops, often at its first step in the second functional, once it is predicted to gain under 4 meV more in the first or 8 meV in the second, and that gain is counted. One that runs out of steps may have up to 50 meV left. The size correction (after Kumagai and Oba) uses a static permittivity of 30 to 51 by axis.", "Only the nearest neighbours are listed, so longer bonds may be left out."], "caution": "Some of these results are doubtful; see the notes after them.", "values": {"host_band_gap_eV": 2.16, "stable_charges": [1, 0], "further_charges_may_be_stable": true, "transition_levels": [{"charges": "+1/0", "above_valence_band_eV": null, "below_conduction_band_eV": null}], "formation_energy_with_fermi_level_at_valence_band_top_eV": {"+1": -1.3, "0": null}, "formation_energy_with_fermi_level_in_mid_gap_eV": -0.22, "growth_for_these_energies": {"chemical_potentials_from_elements_at_0_K_eV": {"Nb": -9.75, "Ti": -9.69}, "in_equilibrium_with": ["the phases into which the crystal would decompose, in its place", "solid PdO₂ (structure by analogy)", "solid TiO₂ from the Materials Project", "solid Nb₂O₅ from the Materials Project", "solid Pd₂O₃ from OQMD"]}}, "structure": {"cell": {"a": 6.477, "c": 6.044}, "sites": [["Pd", "4a", 0, 0, 0], ["Ti", "4a", 0, 0, 0.4919], ["O", "8b", 0, 0.305, 0.5038], ["O", "8b", 0, 0.306, 0.99]], "relaxed_in": "r²SCAN", "starting_structure": "a calculated one from the Alexandria database"}, "ground_state": {"method": "r²SCAN", "program": "our DFT code", "energy_above_hull_meV_per_atom": 27, "magnetic_order": "none"}, "notes_on_the_results": {"notes": ["Aligned by the mean electrostatic potential, HSE06's valence-band top lies 0.95 eV below r²SCAN's, and its conduction-band bottom 0.40 eV above r²SCAN's, whose gap is 0.81 eV with the supercell's settings. Unless it is said below, a deep level stays put while those edges move, so its depth changes by that edge's shift.", "The formation energies and levels are from single points in our DFT code with r²SCAN, at the same k-point, on the structures that VASP relaxed: the perfect cell's and the defect's at a charge of +1. The elements' energies are our DFT code's too, as the chemical potentials are. The structures, the spins, the orbitals that decide which states count and the band masses are VASP's. So are r²SCAN's own gap and band edges above.", "The level (+1/0) isn't settled: at a charge of 0, not every starting structure settled in the search for a distortion that traps its electron. It isn't known whether the defect can turn negative.", "At a charge of +1, it has 6 O at 1.98 to 2.00 Å, where Ti had 6 O at 1.91 to 1.98 Å.", "By these energies the crystal can't form from O₂ at 1000 K and 1 bar (−1.10 eV for O), so, of the growths that its competing phases allow, the one that needs the least of that gas is taken, whether or not it is the best. These energies put the crystal 27 meV per atom above its competing phases of other formulas, which is within the functional's error, so it is taken as level with them, which narrows the chemical potentials' range or fixes them.", "Where Nb has a partly filled d or f shell, its levels are less sure, since r²SCAN misplaces such a shell. At a charge of −1 the extra electrons spread widely from each of the search's usual starting structures that settled in PBEsol, whose conduction band lies too low. So four distorted starting structures were relaxed again at a k-point where that band lies 0.31 eV higher. None gave a settled structure with those electrons localised in the gap. A DX centre isn't ruled out.", "These further numbers aren't settled. With a calculated band mass of 0.88 free-electron masses, a hydrogen-like model would bind the electron at a charge of 0 by under 0.01 eV.", "These numbers aren't settled, and are only for information. With the Fermi level at the valence-band top, the formation energy came out at 0.85 eV or less at a charge of 0. A bound isn't a run's energy, but that of the next charge with a weakly bound carrier added.", "With the Fermi level less than 1.30 eV above the valence-band top its energy is below zero, so it would form until it had pushed the Fermi level back.", "The remaining notes are on the crystal's structure and ground state.", "In our tests on compounds of Rh, Ir, Pd, Pt or Au with oxygen or a halogen, so narrow a gap in r²SCAN was typically 45 to 65% narrower than HSE06's, which may itself be too wide."]}, "run_times": {"this_property": ["Our DFT code, r²SCAN single point (12 atoms, 72 k-points): 9 s on 4 vCPUs (Intel Xeon).", "Our DFT code, HSE06 single point with band energies (12 atoms, 5×5×5 k-mesh, bands at 5 k-points): 54 s on 16 vCPUs (Intel Xeon).", "Our DFT code, r²SCAN single point with band energies (12 atoms, 192 k-points, bands at 4 k-points): 11 s on 4 vCPUs (Intel Xeon).", "Our DFT code, r²SCAN DFPT Γ-point phonons, permittivity and Born charges with their ground state (12 atoms, 192 k-points, further k-points of its own for the field's response): 56 s on 16 vCPUs (Intel Xeon).", "pydefect, finite-size charge corrections, 10 runs: 2 to 3 s each on 4 vCPUs, summing to 23 s.", "Our DFT code, r²SCAN single point, 2 runs (96 atoms, 1 k-point): 1.9 min (charged cell) and 2.3 min on 4 vCPUs (Intel Xeon).", "Its runs, timed or not, include those on the perfect crystal, and any on an element, but not those behind its hull of competing phases."]}}